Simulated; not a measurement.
{"formula": "Sc6Rh5Ir", "space_group": "Cmmm", "property": "electric field gradients and quadrupole couplings", "method": {"name": "r²SCAN", "program": "dft", "known_error": "These runs use's own PAW data, which differ from the ground state's."}, "notes": ["The gradients are for atoms at rest. Vzz is the tensor's principal value of largest size. A coupling is the size of eQVzz/h, for the isotope's tabulated quadrupole moment Q (Stone, IAEA, INDC(NDS)-0833, 2021). A site's number counts its element's sites in the structure's order.", "Spin–orbit coupling is left out, which can move the gradients at and beside Ir. In our tests it moved some heavy elements' by next to nothing, and Bi's in Bi₂Se₃ by over half."], "caution": "Some of these results are doubtful; see the notes after them.", "values": {"sites": {"Sc1": {"Vzz_1e21_V_per_m2": -0.57, "asymmetry": 0.9, "isotope": "45Sc", "quadrupole_coupling_size_MHz": 3.02, "highest_NQR_line_MHz": 0.59}, "Sc2": {"Vzz_1e21_V_per_m2": -0.5, "asymmetry": 0.09, "isotope": "45Sc", "quadrupole_coupling_size_MHz": 2.65, "highest_NQR_line_MHz": 0.568}, "Rh1": {"Vzz_1e21_V_per_m2": -0.05, "asymmetry": 0.52}, "Rh2": {"Vzz_1e21_V_per_m2": null}, "Rh3": {"Vzz_1e21_V_per_m2": null}, "Ir": {"Vzz_1e21_V_per_m2": -0.39, "asymmetry": 0.04, "Vzz_axis": "along a", "isotope": "191Ir", "quadrupole_coupling_size_MHz": 7.74, "highest_NQR_line_MHz": 3.87}}}, "structure": {"cell": {"a": 4.541, "b": 13.623, "c": 6.419}, "sites": [["Sc", "4k", 0, 0, 0.2503], ["Sc", "8n", 0, 0.3335, 0.25], ["Rh", "2b", 0.5, 0, 0], ["Rh", "4i", 0, 0.1667, 0], ["Rh", "4j", 0, 0.1671, 0.5], ["Ir", "2c", 0.5, 0, 0.5]], "relaxed_in": "r²SCAN", "starting_structure": "a calculated one from the Alexandria database"}, "ground_state": {"method": "r²SCAN", "program": "dft", "energy_above_hull_meV_per_atom": 2, "magnetic_order": "none"}, "notes_on_the_results": {"notes": ["In 10²¹ V/m², Vzz comes out as −0.16 (asymmetry 0.23) at Rh2 and +0.12 (asymmetry 0.97) at Rh3. That isn't given as a value, since it changes much with the k-points.", "At Ir, a coarser mesh of k-points changes the gradient by 6%.", "By Löwdin's projections in the DFT code, Ir's d orbitals hold 8.14 electrons, and dxy + dx²−y² − (dxz + dyz)/2 − dz² is −0.01, with z along the axis of Vzz. These counts move charge from anions to cations, so they compare only between sites with like neighbours, and to about 0.03 electron. A positive imbalance makes Vzz more positive, but uneven p orbitals, which aren't counted, often outweigh it.", "The gradient at Ir is less sure than the known error says.", "At Sc1, Sc2 and Rh1, a coarser mesh of k-points may change the gradient by up to a quarter, or by 0.04 × 10²¹ V/m² where it is small.", "Where the asymmetry is near 1, Vzz's sign and axis say little."]}, "run_times": {"this_property": ["r²SCAN single point with electric field gradients (12 atoms, 960 k-points): 2.4 min on 4 vCPUs (Intel Xeon).", "r²SCAN single point with electric field gradients on a coarser k-mesh as a check (12 atoms, 432 k-points): 41 s on 4 vCPUs (Intel Xeon).", "r²SCAN single point (12 atoms, 432 k-points): 42 s on 4 vCPUs (AMD EPYC).", "Together these used 15 vCPU-minutes."]}}